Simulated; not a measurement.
{"formula": "Co5CuGa4", "space_group": "P4/mmm", "property": "magnetic moments under pressure", "method": {"name": "r²SCAN, from cells of slightly less and more volume with the shape and atoms relaxed, at 0 K", "program": "dft", "known_error": "In our tests of r²SCAN on three strongly magnetic metals, the net moment's fall with pressure was within 12% of the measured one in two of them, but three times too small in YFe₂, and in 29 crystals whose d ln m/d ln V was 1 or more, another meta-GGA found no magnetic order in half, and typically differed by a factor of two in the rest."}, "notes": ["The remaining notes are on the crystal's structure and ground state.", "r²SCAN puts the magnetic metals Cr, Fe and Co too low in energy beside many of their compounds, so one that has been made can seem unstable, most of all where that element is among its competing phases.", "r²SCAN can give a metal moments that are too large, or that the real one lacks, and can choose the wrong order."], "structure": {"cell": {"a": 2.865, "c": 14.292}, "sites": [["Co", "1a", 0, 0, 0], ["Co", "2g", 0, 0, 0.1976], ["Co", "2g", 0, 0, 0.4001], ["Cu", "1d", 0.5, 0.5, 0.5], ["Ga", "2h", 0.5, 0.5, 0.0989], ["Ga", "2h", 0.5, 0.5, 0.2957]], "relaxed_in": "r²SCAN", "starting_structure": "a calculated one from the Alexandria database"}, "values": {"log_moment_slope_with_log_volume": 1.4, "hydrostatic_bulk_modulus_GPa": 172}, "ground_state": {"method": "r²SCAN", "program": "dft", "energy_above_hull_meV_per_atom": 67, "magnetic_order": "antiferromagnetic"}, "notes_on_the_results": {"notes": ["With 2% less and more volume (steps of 0.02 in ln V), and the shape and atoms relaxed, in the same magnetic order, the pressure changes by +3.62 and −3.28 GPa, which is a bulk modulus of 172 GPa. Each 1% of volume changes a by 0.31% and c by 0.39%.", "The integral of the spin density's size, which is 0.58 μB per atom, changes by −2.76% when squeezed and by +2.82% when stretched, so d ln m/d ln V is 1.40."]}, "run_times": {"this_property": ["r²SCAN relaxation in a fixed cell, 5 runs (20 atoms, 392 k-points, spin-polarised): from 62 s (4 steps) to 2.9 min (3 steps) on 16 vCPUs, summing to 8.2 min."]}}